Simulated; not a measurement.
{"formula": "Zr3GaN", "space_group": "Cmcm", "property": "surface energy and work function", "of": {"face": "(0 1 0)", "terminations": ["2 Ga, with 2 Zr at 1.40 Å beneath it as cut", "2 Zr, with Zr at 0.87 Å beneath it as cut"]}, "method": {"name": "r²SCAN on a slab", "program": "dft", "known_error": "In our r²SCAN tests, work functions were 0.2 eV too low on average and up to 0.7 (37 faces of 16 crystals), and five elements' mean surface energies within 21% of measurement; compounds' are untested."}, "notes": ["The surface stress is rough: in our test on one face of a metal, it went from 0.8 to 1.9 N/m with the mesh and the thickness.", "The cut breaks 29.9 Zr–Ga (2.81 to 3.46 Å) and 13.3 Zr–Zr (3.38 Å) bonds per nm², for the two new faces together.", "The slab's two sides differ, so its energy and stress are their means, and any pair of numbers is in the order of the terminations.", "The slab is bare and stoichiometric. A learned potential (PET-OMat) chose its cut and starting positions, from which r²SCAN relaxed it, with its middle held. A reconstruction may have been missed, and no other thickness was tried."], "structure": {"cell": {"a": 3.399, "b": 11.408, "c": 8.849}, "sites": [["Zr", "4c", 0, 0.0509, 0.25], ["Zr", "8f", 0, 0.3729, 0.0471], ["Ga", "4c", 0, 0.7472, 0.25], ["N", "4a", 0, 0, 0]], "relaxed_in": "r²SCAN", "starting_structure": "a calculated one, made by putting other elements into a structure from the Materials Project or the Crystallography Open Database and relaxing it with the learned potential PET-OMat", "slab": {"atoms": 30, "thickness_A": 17.1, "surface_cell": {"a": 3.4, "b": 8.85, "gamma": 90.0}}}, "values": {"mean_surface_energy_J_per_m2": 2.18, "work_function_eV": [4.4, 3.93], "mean_tensile_surface_stress_averaged_over_directions_N_per_m": 1.6, "outer_atoms_move_out_from_slab_middle_A": [{"Ga": {"least": -0.2, "greatest": -0.09}}, {"Zr": -0.08}]}, "ground_state": {"method": "r²SCAN", "program": "dft", "energy_above_hull_meV_per_atom": 0, "magnetic_order": "none"}, "notes_on_the_results": {"notes": ["Another cut of this face gives 2.13 J/m²."]}, "run_times": {"this_property": ["The learned potential PET-OMat, first guess at the structure, which DFT may not use (10 atoms): 11 s on 4 vCPUs (AMD EPYC).", "The learned potential PET-OMat, screening and relaxations of candidate slabs, 3 runs (at most 112 atoms): from 32 s (1 face) to 3.6 min (14 faces) on 16 vCPUs (AMD EPYC), summing to 5.0 min.", "r²SCAN relaxation in a fixed cell, 2 runs (cell with vacuum, 5 steps): 55 s (50 atoms, 25 k-points) and 56 s (20 atoms, 121 k-points) on 16 vCPUs (AMD EPYC).", "r²SCAN relaxation in a fixed cell (30 atoms, 55 k-points, cell with vacuum, 5 steps): 74 s on 4 vCPUs (AMD EPYC 9R45).", "r²SCAN single point, 5 runs: from 18 s (10 atoms, 2,048 k-points) to 61 s (50 atoms, 56 k-points, cell with vacuum) on 16 vCPUs (AMD EPYC), summing to 3.3 min.", "r²SCAN single point (10 atoms, 1,456 k-points): 84 s on 4 vCPUs (Intel Xeon Platinum 8488C).", "r²SCAN relaxation in a fixed cell (60 atoms, 33 k-points, cell with vacuum, 6 steps): 2.1 min on 16 vCPUs (Intel Xeon).", "r²SCAN single point, 2 runs: 56 s (60 atoms, 64 k-points, cell with vacuum) and 86 s (20 atoms, 768 k-points) on 16 vCPUs.", "Together these used 4.1 vCPU-hours.", "These runs were for 4 cuts of its faces together."]}}